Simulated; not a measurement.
{"series": "Reduction of W(VI) with 2 × L, at a net charge of 0, to W(V), with no proton", "what_changes": "the ligand L", "about": "These values are gathered from the members' own records, and the series may have further members that aren't given here. A pair of members is compared in the methods that have both. The methods disagree on it if two put it in opposite orders, each by more than any stated margin, and it's otherwise too close to tell if one is within that margin. Signs are counted likewise. A percentage is null where the mean size is within the margin. Agreement between methods doesn't show that they're right.", "quantities": [{"quantity": "standard potential against the hydrogen electrode, in V, with 12 outer waters", "methods_and_checks": ["Single points in def2-TZVPD and SMD water, with any CCSD(T) in a local approximation (DLPNO) and near its basis limit, on B3LYP-D4's structures and vibrations of the lowest forms that a learned potential proposed, at 25 °C. Any CCSD(T) has ωB97M-V's outer waters. All methods share their arrangements, which scatter by about 6 kJ/mol a solute, so small differences between members may be chance. Against 76 potentials that were measured, or follow from measured constants, ωB97M-V's values with 12 outer waters were 0.20 V off on average (34% of their mean size), with a mean error of +0.12. The other methods' average misses were: PBE0-D3(BJ) 0.19, r²SCAN-D4 0.31, CCSD(T) 0.08 (on 12). Between like-charged cases that differ only in the ion or the ligand, the 104 changes were off by 35% of their measured mean size, and 96% of the 83 of 0.2 V or more had the right sign. Within one oxidation state, the 46 changes were off by 14% of their measured mean size, and 100% of the 35 of 0.2 V or more had the right sign. The check of ωB97M-V, whose marks were 0.3 V, 50% and 85%, was passed."], "members": [{"member": "chloride", "note": "[WO₂Cl₂(H₂O)₂] + e⁻ ⇌ [WOCl₂(OH)₂(H₂O)]⁻.", "ωB97M-V": 0.01, "PBE0-D3(BJ)": -0.05, "r²SCAN-D4": -0.24}, {"member": "fluoride", "note": "[WO₂F₂(H₂O)₂] + e⁻ ⇌ [WOF₂(OH)₂]⁻ + H₂O.", "ωB97M-V": -0.66, "PBE0-D3(BJ)": -0.66, "r²SCAN-D4": -0.99}], "agreement": {"margin": 0.05, "all methods": {"on_each_member's_sign": {"agree": 1, "disagree": 0, "too_close_to_tell": 1}, "on_each_pair's_order": {"agree": 1, "disagree": 0}}, "PBE0-D3(BJ) against ωB97M-V": {"on_each_member's_sign": {"agree": 1, "disagree": 0, "too_close_to_tell": 1}, "on_each_pair's_order": {"agree": 1, "disagree": 0}, "mean_difference": -0.03, "mean_absolute_difference_as_percent_of_the_mean_size": 9.0, "mean_absolute_difference_in_changes_between_members_as_percent_of_their_mean_size": 9.0}, "r²SCAN-D4 against ωB97M-V": {"on_each_member's_sign": {"agree": 1, "disagree": 0, "too_close_to_tell": 1}, "on_each_pair's_order": {"agree": 1, "disagree": 0}, "mean_difference": -0.29, "mean_absolute_difference_as_percent_of_the_mean_size": 86.6, "mean_absolute_difference_in_changes_between_members_as_percent_of_their_mean_size": 11.9}}}, {"quantity": "standard potential against the hydrogen electrode, in V, with no outer waters", "methods_and_checks": ["Single points in def2-TZVPD and SMD water, with any CCSD(T) in a local approximation (DLPNO) and near its basis limit, on B3LYP-D4's structures and vibrations of the lowest forms that a learned potential proposed, at 25 °C. Each species' form was chosen by ωB97M-V, allowing for outer waters, and so needn't be its lowest without them, or in another method. Against 76 potentials that were measured, or follow from measured constants, ωB97M-V's values with no outer waters were 0.47 V off on average (83% of their mean size), with a mean error of +0.43. The other methods' average misses were: PBE0-D3(BJ) 0.36, r²SCAN-D4 0.27, LC-ωPBE-D3(BJ) 0.44, CCSD(T) 0.29 (on 12). Between like-charged cases that differ only in the ion or the ligand, the 104 changes were off by 29% of their measured mean size, and 99% of the 83 of 0.2 V or more had the right sign. Within one oxidation state, the 46 changes were off by 18% of their measured mean size, and 100% of the 35 of 0.2 V or more had the right sign. The check of ωB97M-V, whose marks were 0.3 V, 50% and 85%, was missed."], "members": [{"member": "chloride", "note": "[WO₂Cl₂(H₂O)₂] + e⁻ ⇌ [WOCl₂(OH)₂(H₂O)]⁻.", "ωB97M-V": 0.17, "PBE0-D3(BJ)": -0.08, "r²SCAN-D4": -0.27, "LC-ωPBE-D3(BJ)": 0.09}, {"member": "fluoride", "note": "[WO₂F₂(H₂O)₂] + e⁻ ⇌ [WOF₂(OH)₂]⁻ + H₂O.", "ωB97M-V": -0.32, "PBE0-D3(BJ)": -0.51, "r²SCAN-D4": -0.81, "LC-ωPBE-D3(BJ)": -0.37}], "agreement": {"margin": 0.05, "all methods": {"on_each_member's_sign": {"agree": 1, "disagree": 1}, "on_each_pair's_order": {"agree": 1, "disagree": 0}}, "PBE0-D3(BJ) against ωB97M-V": {"on_each_member's_sign": {"agree": 1, "disagree": 1}, "on_each_pair's_order": {"agree": 1, "disagree": 0}, "mean_difference": -0.22, "mean_absolute_difference_as_percent_of_the_mean_size": 89.8, "mean_absolute_difference_in_changes_between_members_as_percent_of_their_mean_size": 12.2}, "r²SCAN-D4 against ωB97M-V": {"on_each_member's_sign": {"agree": 1, "disagree": 1}, "on_each_pair's_order": {"agree": 1, "disagree": 0}, "mean_difference": -0.465, "mean_absolute_difference_as_percent_of_the_mean_size": 189.8, "mean_absolute_difference_in_changes_between_members_as_percent_of_their_mean_size": 10.2}, "LC-ωPBE-D3(BJ) against ωB97M-V": {"on_each_member's_sign": {"agree": 2, "disagree": 0}, "on_each_pair's_order": {"agree": 1, "disagree": 0}, "mean_difference": -0.065, "mean_absolute_difference_as_percent_of_the_mean_size": 26.5, "mean_absolute_difference_in_changes_between_members_as_percent_of_their_mean_size": 6.1}}}]}